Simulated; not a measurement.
{"formula": "Sr3Cu2Cd2P4", "space_group": "P-3m1", "property": "relaxed structure and formation energy", "method": {"name": "r²SCAN", "program": "dft", "known_error": "On compounds other than oxides and halides in our tests, it missed measured formation enthalpies by 0.06 eV per atom and volumes by 1.6% on average. Its competing phases and elements may have used any of our builds. Put on one zero, their energies agreed within 0.13 meV per atom in nine of ten, but about one magnetic run in fifty ended in another state."}, "notes": ["A learned potential took the relaxation's first steps, and DFT finished it. No distortion of lower symmetry was looked for, except any that an order of spins or orbitals brings, so the crystal may be unstable against one.", "The hull is built from a list of measured and predicted phases of these elements, in the same method. Most of those were relaxed by a learned potential and then loosely by DFT, which in a few left the potential's cell as it was.", "In our tests the cohesive energies of 22 transition metals missed by 0.4 eV per atom on average, and a compound carries its elements' errors in proportion.", "A label such as Sr1 counts that element's sites, in the structure's order.", "Our list of phases has no other structure of this formula, so none was compared."], "caution": "Some of these results are doubtful; see the notes after them.", "structure": {"cell": {"a": 4.218, "c": 15.802}, "sites": [["Sr", "1a", 0, 0, 0], ["Sr", "2c", 0, 0, 0.2643], ["Cu", "2d", "1/3", "2/3", 0.1329], ["Cd", "2d", "1/3", "2/3", 0.5621], ["P", "2d", "1/3", "2/3", 0.3838], ["P", "2d", "1/3", "2/3", 0.8678]], "relaxed_in": "r²SCAN", "before_relaxation": {"source": "a calculated one, made by putting other elements into a structure from the Materials Project or the Crystallography Open Database and relaxing it with the learned potential PET-OMat", "space_group": "P-3m1", "cell": {"a": 4.246, "c": 15.822}, "sites": [["Sr", "1a", 0, 0, 0], ["Sr", "2c", 0, 0, 0.2645], ["Cu", "2d", "1/3", "2/3", 0.133], ["Cd", "2d", "1/3", "2/3", 0.5627], ["P", "2d", "1/3", "2/3", 0.3827], ["P", "2d", "1/3", "2/3", 0.8675]]}}, "values": {"formation_energy_eV_per_atom": -0.848, "energy_above_hull_meV_per_atom": 17, "cohesive_energy_eV_per_atom": 3.47, "band_gap_eV": 0.51, "gap_is_direct": false, "least_direct_gap_eV": 0.92, "density_g_per_cm3": 5.04, "volume_Å3_per_atom": 22.13, "magnetic_order": "none", "dimensions_of_bonding": 3, "is_polar": false, "nearest_neighbours_Å": {"Cu–P": 2.44, "Cd–P": 2.58, "Sr–P": 3.08}, "neighbours": {"Sr1": "6 P at 3.21 Å and 6 Cu at 3.22 Å [SrP₆ octahedron, angles 82 to 98°]", "Sr2": "6 P (3 at 3.08 and 3 at 3.21 Å) and 3 Cu at 3.20 Å [SrP₆ octahedron, angles 82 to 96°]", "Cu": "3 P at 2.44 Å [CuP₃ trigonal plane]", "Cd": "4 P (3 at 2.58 and 1 at 2.82 Å) and 3 Cd at 3.13 Å [CdP₄ tetrahedron]", "P1": "4 Cd (3 at 2.58 and 1 at 2.82 Å) and 3 Sr at 3.08 Å", "P2": "3 Cu at 2.44 Å and 6 Sr at 3.21 Å"}, "shortest_distances_of_other_pairs_Å": {"Sr–Cd": 3.67}, "lowest_mixture_of_other_formulas": [{"formula": "SrCuP", "space_group": "P6_3/mmc", "share_of_atoms": 0.545, "formation_energy_eV_per_atom": -0.958, "structure_is_from": "the Materials Project"}, {"formula": "SrCd2P2", "space_group": "P-3m1", "share_of_atoms": 0.455, "formation_energy_eV_per_atom": -0.752, "structure_is_from": "the Materials Project"}], "energy_above_that_mixture_meV_per_atom": 17}, "notes_on_the_results": {"notes": ["With a gap as narrow as this crystal's, r²SCAN can put the wrong valley lowest, as it does in Ge.", "Through its 6 P, Sr1 shares faces with 2 Sr, edges with 6 Sr and 6 Cu, and corners with 12 Sr (Sr–P–Sr 135°) and 6 Cu. Through its 6 P, Sr2 shares a face with 1 Sr, edges with 6 Sr, 3 Cu and 3 Cd, and corners with 6 Sr (Sr–P–Sr 135°), 3 Cu and 6 Cd. Through its 3 P, Cu shares edges with 6 Sr, and corners with 6 Sr and 6 Cu (Cu–P–Cu 120°). Through its 4 P, Cd shares edges with 3 Sr and 3 Cd, and corners with 6 Sr and 6 Cd (Cd–P–Cd 110°).", "The formation energy is relative to fcc Sr (ferromagnetic in r²SCAN, unlike the real metal; the moments lower that metal by about 8 meV per Sr atom), fcc Cu, hcp Cd and black P (measured enthalpies usually start from red P or else from white P, which lies higher).", "No moments survive from a start with parallel spins.", "The band gap is indirect, from Γ to L. The least direct gap lies at Γ.", "At its size, the gap in r²SCAN is typically 20 to 40% too narrow, by our tests, and can be under half the real one."]}, "run_times": {"relaxation_and_ground_state": ["The learned potential PET-MAD, first guess at the structure, which DFT may not use (11 atoms): 9 s on 4 vCPUs (AMD EPYC).", "r²SCAN single point, 3 runs (11 atoms): from 25 s (72 k-points, spin-polarised) to 30 s (288 k-points) on 4 vCPUs (Intel Xeon), summing to 80 s.", "r²SCAN relaxation (11 atoms, 98 k-points, 4 steps): 20 s on 4 vCPUs (Intel Xeon).", "r²SCAN single point with band energies (11 atoms, 144 k-points, bands at 96 k-points): 13 s on 16 vCPUs (Intel Xeon).", "r²SCAN single point with band energies, 2 runs (11 atoms, 144 k-points): 20 s (bands at 15 k-points) and 30 s (bands at 26 k-points) on 4 vCPUs (Intel Xeon).", "Together these used 14 vCPU-minutes."]}}